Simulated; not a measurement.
{"material": "amorphous Hf₅₈Al₄₂ oxide", "family": "amorphous high-κ oxides", "design": {"base": "Al", "second": "Hf", "second_percent": 58, "third": null, "third_percent": 0, "fourth": null, "fourth_percent": 0, "nitrogen": 0}, "nominal_atomic_percent": {"Al": 15.05, "Hf": 20.79, "O": 64.16}, "method": "One cell of this glass, which learned potentials quenched from the melt and DFT then relaxed. One cell's values scatter about the glass's. Springs kept the hot anions from pairing. So fast a quench leaves more disorder than a real glass has, and the composition may really crystallise or unmix. VASP then calculated the cells in r²SCAN+rVV10 at one k-point, without spin. A cell counts as relaxed if no force is over 0.15 eV/Å. A learned potential proposes how the ions follow a strain or a field, and directions in which it slides are pinned. That can leave one cell's modulus a fifth too high. The moduli are Voigt's averages, an upper bound. Neighbours are counted within 1.32 times the cation's usual distance to its three nearest anions, and their means are over the cations. The mean bond length averages each kind of bond's median. The formation energy is from the elements' crystals and molecules, whose runs had their own cutoff and k-meshes, with no correction. The electrons' responses are plain r²SCAN's. The spectrum is of independent electrons on a finer mesh, with the empty bands raised by HSE06's shift. Tauc's line is fitted where α is 30,000 to 200,000 per cm, and no gap is given where it ends well below the cells' lowest transitions. The index is at 633 nm, from ε∞ in a finite field, with that spectrum's dispersion.", "check_against_measurements": {"summary": "Against measurements on dense films and bulk glasses of oxides and oxynitrides, this method's mean error, and its root-mean-square error in a change, were: density 1% low and 5% (45 cases); Young's modulus 18% low and 21% (29 cases); index 1% high and 3% (34 cases); dielectric constant κ 3% low and 37% (76 cases); Tauc gap 13% low and 23% (31 cases, and 1 with no value). Over amorphous materials of all sorts, they were 1% high and 2% for 50 bond lengths, and 1% high and 13% for 53 coordination numbers. No formation energy or thermal conductivity was compared.", "properties": {"density": {"bar": "met", "least_change_taken_as_resolved": "12%"}, "Young's modulus": {"bar": "missed, with an error in a change of 21% (23% among films), against a bar of 11% and 64% for predicting no change", "least_change_taken_as_resolved": "26%"}, "refractive index": {"bar": "missed, with an error in a change of 4.1% among films, against a bar of 3.5% and 19% for predicting no change", "least_change_taken_as_resolved": "7%"}, "dielectric constant κ": {"bar": "missed, with an error in a change of 37% (45% among films), against a bar of 15% and 90% for predicting no change", "least_change_taken_as_resolved": "57%"}, "Tauc gap": {"bar": "missed, with an error in a change of 23%, against a bar of 9% and 39% for predicting no change", "least_change_taken_as_resolved": "26%"}, "mean bond length": {"bar": "missed, with an error in a change of 2.7% among films, against a bar of 2% and 22% for predicting no change", "least_change_taken_as_resolved": "4%"}, "mean coordination number": {"bar": "missed, with an error in a change of 13% (15% among films), against a bar of 10% and 69% for predicting no change", "least_change_taken_as_resolved": "17%"}}}, "atoms_in_the_cell": {"Al": 14, "Hf": 21, "O": 63}, "density_g_per_cm3": 7.52, "youngs_modulus_gpa": 165.077, "mean_coordination": 5.771, "mean_bond_length_angstrom": 2.016, "formation_energy_ev_per_atom": -3.536, "static_dielectric_constant": 16.486, "refractive_index": 1.961, "tauc_gap_ev": 5.806, "bulk_modulus_gpa": 138.476, "shear_modulus_gpa": 63.427, "electronic_dielectric_constant": 3.752, "hse06_gap_between_levels_at_gamma_ev": 5.776, "failures": [], "structure_from_the_learned_potential": {"cubic_cell_side_angstrom": 10.463, "positions_angstrom": {"Al": [[7.148, 6.843, 6.955], [9.41, 2.881, 3.318], [3.779, 3.777, 3.187], [3.0, 9.382, 1.696], [6.916, 5.837, 9.447], [7.613, 3.503, 0.371], [1.498, 1.81, 2.821], [0.519, 7.354, 2.604], [5.021, 2.807, 10.358], [0.072, 4.304, 5.364], [5.8, 3.507, 7.969], [4.899, 8.547, 10.189], [2.427, 5.729, 4.474], [6.07, 2.507, 2.441]], "Hf": [[8.212, 9.202, 9.123], [10.436, 7.363, 6.457], [4.747, 0.549, 4.338], [2.718, 0.923, 9.957], [7.728, 4.066, 5.751], [8.035, 0.915, 6.25], [4.589, 5.96, 1.162], [2.089, 9.453, 4.816], [2.369, 2.32, 5.824], [8.495, 8.629, 4.03], [0.74, 7.546, 9.587], [0.828, 10.416, 7.806], [5.029, 0.349, 7.443], [1.151, 4.691, 1.258], [10.428, 10.334, 0.965], [2.668, 4.591, 8.77], [3.681, 7.78, 7.08], [10.186, 2.968, 8.522], [7.2, 0.019, 1.295], [8.079, 5.466, 2.541], [5.386, 6.855, 4.242]], "O": [[7.864, 5.324, 0.461], [8.642, 0.392, 10.444], [9.7, 1.251, 7.454], [8.628, 3.025, 9.577], [9.206, 7.08, 2.81], [9.499, 4.0, 6.774], [4.943, 2.593, 3.774], [6.137, 4.083, 9.704], [6.826, 2.646, 6.82], [1.0, 5.752, 5.652], [8.277, 2.309, 4.708], [7.575, 7.34, 8.596], [1.443, 5.919, 3.033], [3.824, 7.851, 1.083], [9.688, 8.591, 10.461], [1.588, 3.335, 7.379], [0.447, 8.199, 4.424], [4.201, 1.694, 6.071], [10.244, 1.503, 2.391], [2.984, 5.242, 0.26], [5.562, 7.226, 6.342], [2.647, 6.64, 8.412], [6.272, 6.378, 2.316], [0.634, 6.613, 0.842], [0.83, 4.139, 9.781], [7.133, 10.37, 7.918], [8.983, 9.977, 5.311], [0.67, 1.256, 9.574], [6.435, 1.954, 0.69], [3.343, 7.126, 5.092], [6.553, 8.428, 3.943], [9.128, 4.628, 4.28], [1.68, 8.562, 6.772], [4.629, 8.97, 8.448], [2.84, 0.607, 8.003], [3.281, 2.811, 10.024], [4.923, 3.737, 1.567], [6.192, 0.722, 2.878], [10.416, 6.424, 8.174], [9.866, 4.151, 1.991], [1.24, 8.905, 2.072], [0.578, 2.875, 4.445], [8.487, 7.215, 5.845], [2.928, 4.032, 4.809], [3.666, 9.431, 3.351], [6.652, 5.335, 4.598], [1.968, 0.643, 1.443], [1.263, 0.495, 5.905], [9.863, 8.951, 7.868], [6.978, 5.145, 7.549], [3.99, 5.595, 3.193], [5.443, 6.716, 9.949], [5.25, 1.877, 8.766], [8.764, 9.763, 2.338], [7.635, 3.344, 2.307], [2.295, 3.293, 2.284], [4.108, 10.171, 0.394], [4.277, 4.31, 7.723], [6.591, 9.069, 0.094], [1.583, 9.4, 9.673], [2.602, 1.089, 4.021], [3.856, 9.596, 5.922], [6.181, 0.214, 5.673]]}}, "structure_relaxed_by_dft": {"cubic_cell_side_angstrom": 10.427, "positions_angstrom": {"Al": [[7.111, 6.821, 6.926], [9.445, 2.932, 3.393], [3.768, 3.771, 3.223], [3.009, 9.372, 1.686], [6.869, 5.812, 9.406], [7.54, 3.508, 0.403], [1.517, 1.83, 2.874], [0.511, 7.332, 2.546], [4.96, 2.789, 10.338], [0.196, 4.156, 5.62], [5.735, 3.473, 7.93], [4.877, 8.514, 10.143], [2.405, 5.699, 4.459], [6.046, 2.505, 2.45]], "Hf": [[8.214, 9.164, 9.128], [10.398, 7.301, 6.406], [4.766, 0.538, 4.331], [2.7, 0.889, 9.877], [7.682, 4.046, 5.723], [8.045, 0.91, 6.21], [4.567, 5.919, 1.134], [2.1, 9.363, 4.743], [2.413, 2.213, 5.896], [8.499, 8.602, 4.013], [0.797, 7.55, 9.494], [0.829, 10.329, 7.71], [5.113, 0.353, 7.393], [1.147, 4.686, 1.257], [10.359, 10.391, 1.024], [2.576, 4.595, 8.697], [3.675, 7.786, 7.037], [10.1, 2.896, 8.546], [7.124, 0.008, 1.295], [8.033, 5.441, 2.593], [5.357, 6.877, 4.186]], "O": [[7.79, 5.313, 0.471], [8.561, 0.412, 0.007], [9.682, 1.198, 7.444], [8.532, 3.005, 9.561], [9.166, 7.064, 2.764], [9.355, 3.951, 6.858], [4.951, 2.605, 3.793], [6.047, 4.077, 9.661], [6.787, 2.597, 6.812], [0.993, 5.724, 5.617], [8.25, 2.282, 4.688], [7.568, 7.298, 8.567], [1.468, 5.929, 2.988], [3.796, 7.826, 1.067], [9.766, 8.67, 10.426], [1.387, 3.469, 7.169], [0.413, 8.151, 4.38], [4.296, 1.687, 6.042], [10.227, 1.555, 2.417], [2.945, 5.238, 0.21], [5.532, 7.216, 6.294], [2.68, 6.631, 8.369], [6.225, 6.393, 2.284], [0.626, 6.608, 0.792], [0.829, 4.026, 9.762], [7.156, 10.329, 7.9], [9.005, 9.884, 5.363], [0.618, 1.142, 9.607], [6.388, 1.953, 0.705], [3.291, 7.156, 5.042], [6.548, 8.435, 3.896], [9.156, 4.577, 4.361], [1.671, 8.511, 6.698], [4.592, 9.008, 8.418], [2.666, 0.936, 7.845], [3.226, 2.788, 9.993], [4.883, 3.73, 1.569], [6.182, 0.736, 2.89], [0.059, 6.329, 8.132], [9.823, 4.183, 2.021], [1.248, 8.906, 2.077], [0.607, 2.813, 4.496], [8.445, 7.169, 5.819], [2.926, 4.006, 4.836], [3.704, 9.387, 3.328], [6.677, 5.368, 4.528], [1.986, 0.665, 1.437], [1.231, 0.428, 5.802], [9.868, 8.821, 7.893], [6.873, 5.124, 7.505], [3.977, 5.582, 3.19], [5.387, 6.703, 9.872], [5.205, 1.833, 8.764], [8.722, 9.781, 2.358], [7.585, 3.365, 2.316], [2.288, 3.309, 2.305], [4.132, 10.157, 0.406], [4.158, 4.174, 7.658], [6.583, 8.991, 0.087], [1.797, 9.327, 9.423], [2.659, 1.096, 4.027], [3.843, 9.599, 5.923], [6.23, 0.154, 5.639]]}}, "run_times": ["melt and quench on the learned potential PET-MAD-S 1.6 (with VASP's single points, to correct its pressure), 4 runs (98 to 103 atoms): 2,919 to 6,478 s each on 4 vCPUs (AMD EPYC, Intel Xeon).", "r²SCAN+rVV10 relaxation in VASP, 6 runs (98 to 103 atoms): 214 to 1,431 s each on 16 vCPUs (AMD EPYC, Intel Xeon).", "r²SCAN response to a field in VASP, 4 runs (98 to 103 atoms): 679 to 1,940 s each on 16 vCPUs (AMD EPYC).", "r²SCAN+rVV10 force constants in VASP, 4 runs (98 to 103 atoms): 515 to 835 s each on 16 vCPUs (AMD EPYC, Intel Xeon).", "r²SCAN+rVV10 elastic constants in VASP, 6 runs (98 to 103 atoms): 656 to 1,142 s each on 16 vCPUs (AMD EPYC, Intel Xeon).", "HSE06 levels in VASP, 4 runs (98 to 103 atoms): 139 to 243 s each on 16 vCPUs (AMD EPYC, Intel Xeon).", "r²SCAN optical spectrum in VASP, 4 runs (98 to 103 atoms): 424 to 606 s each on 16 vCPUs (AMD EPYC, Intel Xeon).", "melt and quench on the learned potential PET-MAD-S 1.6, 2 runs (103 atoms): 4,311 to 4,903 s each on 4 vCPUs (Intel Xeon)."]}